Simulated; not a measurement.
{"formula": "Ba2RhPtGe", "space_group": "P4/nmm", "property": "orbital make-up of the electronic states", "method": {"name": "r²SCAN, with Löwdin's projections of the states", "program": "our DFT code", "known_error": "In our tests on 61 crystals, our DFT code and VASP agreed within 0.05 eV on a centre and 1 point on a share nine times in ten, but another choice of orbitals often changes a share by 10 to 60% of itself, and typically moves a centre by 0.1 eV, or by 0.3 for an early metal's d and 0.7 for a metal's p."}, "notes": ["Our DFT code projects the states on free atoms' orbitals, made orthogonal by Löwdin's method, and our own script averages over energy, so counts and shares are approximate.", "A shell's centre is the mean energy of the middle 80% of its filled states, over all its element's atoms, and its marks are the means around their 10% and 90% points. Its count includes its share of the bonds, so a formally empty shell has one too.", "Energies are from the Fermi level, and states are counted down to −12 eV, or −17 for Ba 5p, Ge 4s and Ge 4p. A shell may have gaps between its marks, so its centre is a mean and needn't be a level. Weight in a distant band can pull a mark far out, and the centre too.", "Densities of states are of both spins, and are converged to about 5%, except beside narrow peaks and in dips. Those at the Fermi level are averaged over about 0.1 eV, so beside a steep edge they take in its tail.", "The rest of the states lies in shells that aren't named, such as most elements' outer s, or in no orbital, as between the atoms. Most metals' empty p shells aren't projected on, so their neighbours' counts and shares take in part of that weight.", "The empty d shell of Ba is projected on for the shares, and not for the counts.", "The d shell of Ba is wide enough to take in part of the neighbours' states, so its weight at the Fermi level can be too high.", "These states are calculated without spin–orbit coupling, which would split Ba 5p and Pt 5d."], "values": {"filled_shells": {"Ba 5p": {"electrons_per_atom": 6.0, "centre_eV": -13.8, "lower_mark_eV": -14.1, "upper_mark_eV": -13.2}, "Rh 4d": {"electrons_per_atom": 8.4, "centre_eV": -2.89, "lower_mark_eV": -4.6, "upper_mark_eV": -1.5}, "Pt 5d": {"electrons_per_atom": 9.5, "centre_eV": -2.7, "lower_mark_eV": -3.1, "upper_mark_eV": -2.3}, "Ge 4s": {"electrons_per_atom": 1.6, "centre_eV": -8.91, "lower_mark_eV": -9.7, "upper_mark_eV": -4.6}, "Ge 4p": {"electrons_per_atom": 3.1, "centre_eV": -2.99, "lower_mark_eV": -5.1, "upper_mark_eV": -0.8}}, "states_at_the_fermi_level_per_eV_per_atom": 0.36, "mean_states_per_eV_per_atom_in_ranges_from_the_fermi_level": {"−1.5 to 0 eV": 0.29, "−0.3 to 0 eV": 0.42, "0 to 0.3 eV": 0.52, "0 to 1.5 eV": 0.71}, "shares_at_the_fermi_level_percent": {"Ba 5d": 47, "Rh 4d": 20, "Ge 4p": 14, "Pt 5d": 2, "Ge 4s": 1, "the rest": 16}, "states_at_the_fermi_level_per_eV_per_atom_of_its_element": {"Ba 5d": 0.42, "Rh 4d": 0.35, "Pt 5d": 0.043, "Ge 4s": 0.01, "Ge 4p": 0.25}}, "structure": {"origin_choice": 2, "cell": {"a": 4.353, "c": 15.237}, "sites": [["Ba", "2c", 0.25, 0.25, 0.1787], ["Ba", "2c", 0.25, 0.25, 0.5961], ["Rh", "2a", 0.75, 0.25, 0], ["Pt", "2c", 0.25, 0.25, 0.3825], ["Ge", "2c", 0.25, 0.25, 0.9201]], "relaxed_in": "r²SCAN", "starting_structure": "a calculated one from the Alexandria database"}, "ground_state": {"method": "r²SCAN", "program": "our DFT code", "energy_above_hull_meV_per_atom": 30, "magnetic_order": "none"}, "notes_on_the_results": {"notes": ["Within 1.5 eV of the Fermi level the density of states, per eV and atom and averaged over about 0.1 eV, is highest (0.98) at +1.30 eV. Within 1.5 eV of the Fermi level it is lowest (0.10) at −0.65 eV."]}, "run_times": {"this_property": ["Our DFT code, r²SCAN single point with density of states, 2 runs (10 atoms, 192 k-points, 1,125-point k-mesh for the density of states): 20 to 28 s each on 16 vCPUs (AMD EPYC).", "Of these, the runs added for the analysis of the shells (methods run: r²SCAN) used 7.5 vCPU-minutes.", "Of these, the runs added for the analysis of the Fermi level (methods run: r²SCAN) used 5.3 vCPU-minutes.", "A calculation may also rest on runs that weren't added for it."]}}